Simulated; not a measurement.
{"formula": "YInO3", "space_group": "P6_3/mmc", "property": "Bader charges", "method": {"name": "r²SCAN, with Bader's analysis of the density", "program": "our DFT code", "known_error": "In our tests on over 100 crystals, our DFT code's and VASP's mean charges of an element differed by 0.01 e in the median, and by about 0.3 e at most, in perchlorates, where our DFT code's match a calculation with all the electrons."}, "notes": ["Sites are numbered by element in the order of the structure's list, and are given only where an element's atoms differ by 0.05 e or more.", "A Bader charge is not an oxidation state: in a salt it's usually smaller, and in an alloy it also counts how the atoms share the space.", "Our own script averages the atoms' charges, and gives any maximum of the density on a bond between two like atoms of a non-metal or metalloid to those atoms.", "The remaining notes are on the crystal's structure and ground state.", "The gap in r²SCAN is typically 20 to 30% too narrow, by our tests."], "caution": "The crystal's structure or ground state is in some doubt; see the notes after the results.", "values": {"mean_charges_e": {"Y": 2.27, "In": 1.92, "O": -1.39}, "charges_of_unlike_sites_e": {"O1": -1.35, "O2": -1.42}, "mean_basin_volumes_Å3": {"Y": 12.7, "In": 13.2, "O": 14.9}}, "structure": {"cell": {"a": 3.639, "c": 12.33}, "sites": [["Y", "2a", 0, 0, 0], ["In", "2c", "1/3", "2/3", 0.25], ["O", "2b", 0, 0, 0.25], ["O", "4f", "1/3", "2/3", 0.0789]], "relaxed_in": "r²SCAN", "starting_structure": "a calculated one from the Alexandria database"}, "ground_state": {"method": "r²SCAN", "program": "our DFT code", "energy_above_hull_meV_per_atom": 26, "magnetic_order": "none"}, "notes_on_the_results": {"notes": ["The remaining notes are on the crystal's structure and ground state.", "Another structure of this formula, a measured one (COD 4031663) in space group P6_3cm, lies 22 meV per atom below the crystal."]}, "run_times": {"this_property": ["Our DFT code, r²SCAN single point with Bader charges (10 atoms, 300 k-points): 7 s on 4 vCPUs (AMD EPYC)."]}}